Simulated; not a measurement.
{"formula": "Ga8As7N", "space_group": "F-43m", "property": "electric field gradients and quadrupole couplings", "method": {"name": "r²SCAN", "program": "dft", "known_error": "In our tests on 74 crystals, 83 quadrupole couplings of various elements lay typically 10% from the measured ones, and within 25% four times in five, though small ones can be far off."}, "notes": ["The gradients are for atoms at rest. Vzz is the tensor's principal value of largest size. A coupling is the size of eQVzz/h, for the isotope's tabulated quadrupole moment Q (Stone, IAEA, INDC(NDS)-0833, 2021). A site's number counts its element's sites in the structure's order."], "caution": "Some of these results are doubtful; see the notes after them.", "structure": {"cell": {"a": 11.057}, "sites": [["Ga", "16e", 0.1259, 0.1259, 0.1259], ["Ga", "16e", 0.6107, 0.6107, 0.6107], ["As", "4a", 0, 0, 0], ["As", "24g", 0.501, 0.25, 0.25], ["N", "4b", 0.5, 0.5, 0.5]], "relaxed_in": "r²SCAN", "starting_structure": "an ordered model of a disordered alloy, made by putting other elements into a structure from the Materials Project or the Crystallography Open Database and relaxing it with the learned potential PET-OMat"}, "values": {"sites": {"Ga1": {"Vzz_1e21_V_per_m2": 0.56, "asymmetry": 0.0, "isotope": "69Ga", "quadrupole_coupling_size_MHz": 2.31, "highest_NQR_line_MHz": 1.16}, "Ga2": {"Vzz_1e21_V_per_m2": 0.01}, "As1": {"Vzz_1e21_V_per_m2": 0.0}, "As2": {"Vzz_1e21_V_per_m2": 6.8, "asymmetry": 0.15, "Vzz_axis": "along ⟨110⟩", "isotope": "75As", "quadrupole_coupling_size_MHz": 51.1, "highest_NQR_line_MHz": 25.6}, "N": {"Vzz_1e21_V_per_m2": 0.0}}}, "ground_state": {"method": "r²SCAN", "program": "dft", "energy_above_hull_meV_per_atom": 135, "magnetic_order": "none"}, "notes_on_the_results": {"notes": ["By Löwdin's projections, As2's p orbital along the axis of Vzz holds 1.19 electrons, and the two across it 1.23 each on average. These counts move charge from anions to cations, so they compare only between sites with like neighbours, and to about 0.03 electron. In our tests an imbalance of under 0.2 electron followed the gradient poorly.", "At Ga1 and Ga2, a coarser mesh of k-points may change the gradient by up to a quarter, or by 0.04 × 10²¹ V/m² where it is small.", "At Ga2 the asymmetry comes out as 0.00, and 69Ga's coupling and highest NQR line as 0.029 and 0.014 MHz. Only Vzz is given as a value, and it shows only that the gradient is near zero, since in a metal so small a one may be mostly the k-mesh's noise.", "The remaining notes are on the crystal's structure and ground state.", "The ground state's bands, in r²SCAN, touch or overlap only slightly, and that functional can close a real gap."]}, "run_times": {"this_property": ["r²SCAN single point with electric field gradients, 2 runs (16 atoms): 33 s (7×7×7 k-mesh) and 38 s (8×8×8 k-mesh) on 4 vCPUs (Intel Xeon).", "r²SCAN single point (16 atoms, 9×9×9 k-mesh): 18 s on 16 vCPUs (AMD EPYC).", "Together these used 9.5 vCPU-minutes."]}}